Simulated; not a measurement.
{"formula": "C16H15N3", "space_group": "P-1", "property": "band gap", "method": {"name": "HSE06, without phonons or spin–orbit coupling, but for the values that name the coupling", "program": "dft", "known_error": ""}, "notes": ["Coordinates of k are in the reciprocal axes of the conventional cell."], "values": {"band_gap_eV": 3.03, "gap_type": "direct", "valence_top_at": "zone-boundary point k = (0.5, −0.5, 0)", "conduction_bottom_at": "zone-boundary point k = (0.5, −0.5, 0)", "least_direct_gap_eV": 3.03, "band_gap_with_spin_orbit_eV": 3.03}, "structure": {"cell": {"a": 7.901, "b": 7.743, "c": 9.785, "alpha": 89.42, "beta": 83.22, "gamma": 90.23}, "sites": [["C", "2i", 0.0322, 0.2769, 0.4349], ["C", "2i", 0.0659, 0.7638, 0.1239], ["C", "2i", 0.0733, 0.498, 0.2534], ["C", "2i", 0.0818, 0.5416, 0.7929], ["C", "2i", 0.0891, 0.1842, 0.5427], ["C", "2i", 0.1469, 0.3861, 0.3524], ["C", "2i", 0.1507, 0.7315, 0.5906], ["C", "2i", 0.1551, 0.4249, 0.8812], ["C", "2i", 0.1676, 0.7078, 0.7428], ["C", "2i", 0.1712, 0.9084, 0.1023], ["C", "2i", 0.258, 0.1938, 0.5684], ["C", "2i", 0.3089, 0.8739, 0.175], ["C", "2i", 0.3188, 0.3893, 0.3759], ["C", "2i", 0.3215, 0.4624, 0.9339], ["C", "2i", 0.3737, 0.2937, 0.4831], ["C", "2i", 0.4598, 0.9864, 0.1859], ["H", "2i", -0.0012, 0.104, 0.6074], ["H", "2i", 0.1085, 0.8165, 0.8019], ["H", "2i", 0.1496, 0.0227, 0.0426], ["H", "2i", 0.2078, 0.8527, 0.5499], ["H", "2i", 0.22, 0.6279, 0.533], ["H", "2i", 0.3018, 0.7064, 0.7589], ["H", "2i", 0.2988, 0.1234, 0.6548], ["H", "2i", 0.3358, 0.5979, 0.9598], ["H", "2i", 0.3312, 0.383, 0.0253], ["H", "2i", 0.4073, 0.4718, 0.313], ["H", "2i", 0.4286, 0.4284, 0.8574], ["H", "2i", 0.4518, 0.1044, 0.1253], ["H", "2i", 0.4216, 0.0792, 0.8516], ["H", "2i", 0.4664, 0.0231, 0.2927], ["H", "2i", 0.5059, 0.3, 0.5023], ["N", "2i", 0.0832, 0.2748, 0.9202], ["N", "2i", 0.1474, 0.6515, 0.2081], ["N", "2i", 0.296, 0.719, 0.2397]], "relaxed_in": "r²SCAN+rVV10", "starting_structure": "a measured one from the Crystallography Open Database"}, "ground_state": {"method": "r²SCAN+rVV10", "program": "dft", "energy_above_hull_meV_per_atom": 169, "band_gap_eV": 2.37, "magnetic_order": "none"}, "notes_on_the_results": {"notes": ["Spin–orbit coupling doesn't change the gap in r²SCAN on this structure, and so is taken not to change HSE06's."]}, "run_times": {"this_property": ["HSE06 single point (68 atoms, 16 k-points): 32 s on 32 vCPUs (Intel Xeon).", "r²SCAN single point, 2 runs (68 atoms): 9 s (16 k-points) and 31 s (72 k-points) on 16 vCPUs (Intel Xeon).", "r²SCAN single point with band energies, 2 runs (68 atoms, 16 k-points): 19 s (bands at 7 k-points) and 33 s (bands at 80 k-points) on 16 vCPUs (Intel Xeon).", "r²SCAN+SOC single point with band energies (68 atoms, 16 k-points, with a search for the band edges over many further k-points): 58 s on 16 vCPUs (Intel Xeon).", "Together these used 57 vCPU-minutes.", "Of these, the runs added for a study of the band edges with spin–orbit coupling (methods run: r²SCAN, r²SCAN+SOC) used 40 vCPU-minutes.", "A calculation may also rest on runs that weren't added for it."]}}